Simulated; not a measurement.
{"formula": "Sc2Rh5GeSi2", "space_group": "P4/mbm", "property": "relaxed structure and formation energy", "method": {"name": "r²SCAN", "program": "dft", "known_error": "On alloys and other crystals with few anions or none in our tests, it missed measured formation enthalpies by 0.05 eV per atom and volumes by 1.5% on average. Its competing phases and elements may have used any of our builds. Put on one zero, their energies agreed within 0.13 meV per atom in nine of ten, but about one magnetic run in fifty ended in another state."}, "notes": ["A learned potential took the relaxation's first steps, and DFT finished it. No distortion of lower symmetry was looked for, except any that an order of spins or orbitals brings, so the crystal may be unstable against one.", "The hull is built from a list of measured and predicted phases of these elements, in the same method. Most of those were relaxed by a learned potential and then loosely by DFT, which in a few left the potential's cell as it was.", "In our tests the cohesive energies of 22 transition metals missed by 0.4 eV per atom on average, and a compound carries its elements' errors in proportion.", "The states at the Fermi level are averaged over about 0.1 eV.", "A label such as Rh1 counts that element's sites, in the structure's order.", "The formation energy is relative to hcp Sc (ferromagnetic in r²SCAN, unlike the real metal; the moments lower that metal by about 40 meV per Sc atom), fcc Rh, diamond Ge and diamond Si.", "Our list of phases has no other structure of this formula, so none was compared."], "values": {"formation_energy_eV_per_atom": -0.965, "energy_above_hull_meV_per_atom": 74, "cohesive_energy_eV_per_atom": 5.81, "band_gap_eV": 0.0, "states_at_fermi_level_per_eV_per_atom": 0.42, "unenhanced_sommerfeld_coefficient_mJ_per_K2_per_mol_of_atoms": 0.99, "density_g_per_cm3": 8.13, "volume_Å3_per_atom": 14.98, "magnetic_order": "none", "dimensions_of_bonding": 3, "is_polar": false, "nearest_neighbours_Å": {"Rh–Si": 2.37, "Sc–Si": 2.66, "Rh–Ge": 2.67}, "neighbours": {"Sc": "3 Si (1 at 2.66 and 2 at 2.83 Å), 10 Rh (2 at 2.86, 4 at 2.96 and 4 at 3.07 Å) and 2 Sc at 3.43 Å", "Rh1": "4 Si at 2.38 Å, 4 Rh at 2.81 Å and 4 Sc at 2.86 Å", "Rh2": "2 Si at 2.37 Å (93° apart), 2 Ge at 2.67 Å, 4 Rh (1 at 2.81, 2 at 2.90 and 1 at 2.92 Å) and 4 Sc (2 at 2.96 and 2 at 3.07 Å)", "Ge": "8 Rh at 2.67 Å [cube]", "Si": "6 Rh (4 at 2.37 and 2 at 2.38 Å) and 3 Sc (1 at 2.66 and 2 at 2.83 Å)"}, "shortest_distances_of_other_pairs_Å": {"Si–Si": 3.31, "Ge–Ge": 3.43, "Sc–Ge": 3.46, "Ge–Si": 3.69}, "lowest_mixture_of_other_formulas": [{"formula": "ScRh4Si2", "space_group": "Pnma", "share_of_atoms": 0.63, "formation_energy_eV_per_atom": -1.029, "structure_is_from": "OQMD"}, {"formula": "Sc3Rh3Ge2Si", "space_group": "P-62m", "share_of_atoms": 0.18, "formation_energy_eV_per_atom": -1.122, "structure_is_by_analogy": true}, {"formula": "Sc4Rh7Ge6", "space_group": "Im-3m", "share_of_atoms": 0.17, "formation_energy_eV_per_atom": -0.982, "structure_is_from": "the Materials Project"}, {"formula": "ScRh", "space_group": "Pm-3m", "share_of_atoms": 0.02, "formation_energy_eV_per_atom": -1.075, "structure_is_from": "the Materials Project"}], "energy_above_that_mixture_meV_per_atom": 74}, "structure": {"cell": {"a": 9.345, "c": 3.431}, "sites": [["Sc", "4g", 0.1734, 0.6734, 0], ["Rh", "2c", 0, 0.5, 0.5], ["Rh", "8j", 0.0712, 0.2075, 0.5], ["Ge", "2a", 0, 0, 0], ["Si", "4g", 0.3747, 0.8747, 0]], "relaxed_in": "r²SCAN", "before_relaxation": {"source": "a calculated one from the Alexandria database", "space_group": "P4/mbm", "cell": {"a": 9.4, "c": 3.466}, "sites": [["Sc", "4g", 0.1736, 0.6736, 0], ["Rh", "2c", 0, 0.5, 0.5], ["Rh", "8j", 0.0707, 0.2074, 0.5], ["Ge", "2a", 0, 0, 0], ["Si", "4g", 0.3747, 0.8747, 0]]}}, "notes_on_the_results": {"notes": ["No lower state came from starting with parallel spins."]}, "run_times": {"relaxation_and_ground_state": ["The learned potential PET-MAD, first guess at the structure, which DFT may not use (20 atoms): 15 s on 4 vCPUs (AMD EPYC).", "r²SCAN single point, 4 runs (20 atoms): from 33 s to 70 s (both of those: 108 k-points, spin-polarised, light settings) on 4 vCPUs (Intel Xeon), summing to 3.2 min.", "r²SCAN single point (20 atoms, 288 k-points): 10 s on 16 vCPUs (AMD EPYC).", "r²SCAN relaxation (20 atoms, 126 k-points, 6 steps): 8 s on 16 vCPUs (AMD EPYC).", "r²SCAN single point with band energies (20 atoms, 144 k-points, bands at 102 k-points): 27 s on 16 vCPUs (Intel Xeon).", "Together these used 26 vCPU-minutes."]}}